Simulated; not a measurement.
{"formula": "Ba2RhAg", "space_group": "Amm2", "property": "plasma frequency and Fermi velocity", "method": {"name": "r²SCAN", "program": "The DFT code and BoltzTraP2 26.3.1", "known_error": "In our tests on 28 metals, its plasma frequencies missed the measured ones by 13% in the median and were mostly too high, most of all in the magnets Fe and FeSn, at 1.7 and 2.6 times the measured."}, "notes": ["BoltzTraP2 interpolated the bands from 1750 irreducible k-points. The sums over the Fermi surface are at 300 K, without spin–orbit coupling. The plasma frequency is Drude's, unscreened. All electrons are taken to have one mean free path λ, which isn't calculated. Correlations that make electrons heavier are left out."], "caution": "Some of these results are doubtful; see the notes after them.", "values": {"plasma_frequency_eV": 1.28, "rms_fermi_velocity_1e5_m_per_s": 3.42, "resistivity_times_mean_free_path_1e-16_ohm_m2": 109, "lowest_plasma_frequency_eV": 0.92, "highest_plasma_frequency_eV": 1.71, "resistivity_times_mean_free_path_along_best_axis_1e-16_ohm_m2": 65.2, "resistivity_times_mean_free_path_along_worst_axis_1e-16_ohm_m2": 182}, "structure": {"cell": {"a": 4.723, "b": 4.569, "c": 11.746}, "sites": [["Ba", "2a", 0, 0, 0], ["Ba", "2b", 0.5, 0, 0.2779], ["Rh", "2a", 0, 0, 0.6995], ["Ag", "2b", 0.5, 0, 0.5781]], "relaxed_in": "r²SCAN", "starting_structure": "a calculated one from the Alexandria database"}, "ground_state": {"method": "r²SCAN", "program": "dft", "energy_above_hull_meV_per_atom": 47, "magnetic_order": "none"}, "notes_on_the_results": {"notes": ["The plasma frequency is 1.71 eV along a, 1.06 along c and 0.92 along b, with a root mean square of 1.28. On their own k-mesh, these sums have 0.17 states per eV and atom at the Fermi level.", "The resistivity times λ is 65.2 × 10⁻¹⁶ Ω m² along a, 152 along c and 182 along b, with a harmonic mean of 109.", "In this method it has few carriers, whose number rests on a slight overlap of the bands, so these figures are only rough."]}, "run_times": {"this_property": ["r²SCAN single point with band energies, 5 runs (4 atoms, 420 k-points): from 18 s (bands at 268 k-points) to 45 s (bands at 320 k-points) on 4 vCPUs, summing to 3.0 min.", "r²SCAN single point with band energies, 2 runs (4 atoms, 420 k-points): 17 s (bands at 688 k-points) and 29 s (bands at 1,750 k-points) on 16 vCPUs (Intel Xeon).", "BoltzTraP2, band interpolation and Boltzmann transport, 4 runs (4 atoms, 3 bands): from 2 s (112 irreducible k-points) to 16 s (1,750 irreducible k-points) on 4 vCPUs (AMD EPYC), summing to 25 s.", "Together these used 26 vCPU-minutes."]}}